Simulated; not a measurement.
{"formula": "B2O3", "space_group": "Cmc2_1", "property": "point defect", "of": {"defect": "Be on B's site"}, "method": {"name": "DD-RSH-CAM supercell at one k-point, with the atoms held where r²SCAN left them after a search in PBEsol, and corrected for its size", "program": "VASP 6.6.1, with our DFT code for the band gap and the permittivities, and pydefect 0.10.1 for the correction", "known_error": "Four deep acceptors' levels were 0.4 to 1.2 eV deeper than measured."}, "notes": ["Charges from +1 to −1 were calculated, in a supercell of 120 atoms whose images lie 10.0 Å apart. There, at one mean-value k-point, away from Γ, VASP relaxed eleven defect structures with PBEsol, and then, with r²SCAN, the best at each charge that the defect held. A relaxation stops, often at its first step in the second functional, once it is predicted to gain under 4 meV more in the first or 8 meV in the second, and that gain is counted. One that runs out of steps may have up to 50 meV left. The size correction (after Kumagai and Oba) uses a static permittivity of 6.1 to 6.3 by axis.", "Only the nearest neighbours are listed, so longer bonds may be left out.", "In our tests on nine oxides of Zn, Cd or main-group metals, DD-RSH-CAM's gap was always wider than the measured one, by 0.7 eV on average. So this gap may be too wide, and levels may lie nearer one edge or both than is given.", "The remaining notes are on the crystal's structure and ground state.", "The measured crystal that matches it was made under high pressure, and may be only metastable at normal pressure.", "A real form can lie above another if it is made at high pressure or temperature. DFT can also misrank two forms, as r²SCAN puts rutile above anatase, and hcp Co above bcc.", "The gap in r²SCAN is typically 20 to 30% too narrow, by our tests."], "caution": "Some of these results are doubtful; see the notes after them.", "values": {"host_band_gap_eV": 12.96, "stable_charges": [0, -1], "transition_levels": [{"charges": "0/-1", "above_valence_band_eV": 3.35, "below_conduction_band_eV": 9.61}]}, "structure": {"cell": {"a": 7.809, "b": 4.617, "c": 4.132}, "sites": [["B", "8b", 0.1651, 0.1591, 0], ["O", "4a", 0, 0.2453, 0.9325], ["O", "8b", 0.2091, 0.1304, 0.3505]], "relaxed_in": "r²SCAN", "starting_structure": "a measured one from the Crystallography Open Database"}, "ground_state": {"method": "r²SCAN", "program": "our DFT code", "energy_above_hull_meV_per_atom": 11, "magnetic_order": "none"}, "notes_on_the_results": {"notes": ["VASP then ran DD-RSH-CAM on two of the defect's structures and on the perfect cell, with the atoms held. Those are the states that were stable in r²SCAN or might become so, and the hybrid hasn't tested any other charge. The valence-band top is the perfect cell's highest level, moved by r²SCAN's step from its k-point to the true top, and the gap of 13.0 eV is DD-RSH-CAM's by our DFT code. DD-RSH-CAM's share of exact exchange falls from 100% at short range to 35% at long range, which is the inverse of the crystal's electronic permittivity, and is half way between at 0.3 Å.", "As the Fermi level rises through the gap, the defect's charge goes from 0 to −1. (0/−1) lies 3.35 eV above the valence-band top and 9.61 eV below the conduction-band bottom. No positive state was found to be stable in the gap.", "Counting from the valence-band top, the study from r²SCAN's energies, in HSE06's gap of 10.6 eV, has (0/−1) at 1.70 eV. That puts (0/−1) 8.94 eV below HSE06's conduction-band bottom.", "At a charge of −1, it has 4 O at 1.49 to 1.63 Å, where B had 4 O at 1.38 to 1.51 Å. At a charge of 0, with one unpaired electron and 82% of the atoms' spin on one O, it has 4 O at 1.57 to 1.59 Å, where B had 4 O at 1.38 to 1.51 Å.", "At a charge of 0, DD-RSH-CAM leaves a force of 1.5 eV/Å, net of any in the perfect cell, on an atom, so that state might gain up to some tenths of an eV by relaxing.", "The remaining notes are on the crystal's structure and ground state.", "The crystal lies 11 meV per atom above another structure of this formula, a measured one (COD 1510796) in space group P3_121."]}, "run_times": {"this_property": ["Our DFT code, r²SCAN DFPT permittivity and Born charges with their ground state (10 atoms, 120 k-points, further k-points of its own for the field's response): 10 s on 4 vCPUs (AMD EPYC).", "Our DFT code, RPA@r²SCAN dielectric matrix at one q-point with its ground state (10 atoms, 6 k-points, 669 empty bands, 150 eV screening cutoff): 10 s on 4 vCPUs (AMD EPYC).", "Our DFT code, DD-RSH-CAM single point (10 atoms, 64 k-points): 12 s on 16 vCPUs (AMD EPYC).", "Our DFT code, DD-RSH-CAM's screened stand-in single point with band energies (10 atoms, 64 k-points, bands at 4 k-points): 20 s on 16 vCPUs (AMD EPYC).", "Our DFT code, r²SCAN single point (10 atoms, 120 k-points): 6 s on 4 vCPUs (AMD EPYC).", "Our DFT code, HSE06 single point with band energies (10 atoms, 64 k-points, bands at 4 k-points): 16 s on 16 vCPUs (AMD EPYC).", "Our DFT code, r²SCAN single point with band energies (10 atoms, 7×7×7 k-mesh, bands at 4 k-points): 8 s on 4 vCPUs (AMD EPYC).", "Our DFT code, r²SCAN DFPT Γ-point phonons, permittivity and Born charges with their ground state (10 atoms, 120 k-points, further k-points of its own for the field's response): 11 s on 16 vCPUs (AMD EPYC).", "pydefect, finite-size charge corrections, 11 runs: 2 to 4 s each on 4 vCPUs, summing to 29 s.", "Its runs, timed or not, include those on the perfect crystal, and the semilocal search for the defect's structures."]}}